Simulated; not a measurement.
{"formula": "Sc2Se2S", "space_group": "C2/m", "property": "point defect", "of": {"defect": "N on Se's site"}, "method": {"name": "HSE06 supercell at one k-point, with the atoms held where r²SCAN left them after a search in PBEsol, and corrected for its size", "program": "VASP 6.6.1, with our DFT code for the band gap and the permittivities, and pydefect 0.10.1 for the correction"}, "notes": ["Charges from +1 to −1 were calculated, in a supercell of 50 atoms whose images lie 10.5 Å apart. There, at one mean-value k-point, away from Γ, VASP relaxed nine defect structures with PBEsol, and then, with r²SCAN, the best at each charge that the defect held. A relaxation stops, often at its first step in the second functional, once it is predicted to gain under 4 meV more in the first or 8 meV in the second, and that gain is counted. One that runs out of steps may have up to 50 meV left. The size correction (after Kumagai and Oba) uses a static permittivity of 21 to 25 by axis.", "Only the nearest neighbours are listed, so longer bonds may be left out.", "A shallow level's depth isn't the hybrid's own, since the model takes its mass and permittivity from the study in r²SCAN."], "caution": "Some of these results are doubtful; see the notes after them.", "structure": {"cell": {"a": 6.524, "b": 11.458, "c": 6.487, "beta": 107.19}, "sites": [["Sc", "2a", 0, 0, 0], ["Sc", "2d", 0, 0.5, 0.5], ["Sc", "4g", 0, 0.3376, 0], ["Se", "8j", 0.2422, 0.164, 0.252], ["S", "4i", 0.2746, 0, 0.7685]], "relaxed_in": "r²SCAN", "starting_structure": "a calculated one, made by putting other elements into a structure from the Materials Project or the Crystallography Open Database and relaxing it with the learned potential PET-OMat"}, "values": {"host_band_gap_eV": 1.53, "stable_charges": [0, -1], "transition_levels": [{"charges": "0/-1", "above_valence_band_eV": 0.01, "below_conduction_band_eV": 1.52, "kind": "shallow acceptor"}]}, "ground_state": {"method": "r²SCAN", "program": "our DFT code", "energy_above_hull_meV_per_atom": 8, "magnetic_order": "none"}, "notes_on_the_results": {"notes": ["VASP then ran HSE06 on two of the defect's structures and on the perfect cell, with the atoms held. Those are the states that were stable in r²SCAN or might become so, and the hybrid hasn't tested any other charge. The valence-band top is the perfect cell's highest level, moved by r²SCAN's step from its k-point to the true top, and the gap of 1.5 eV is HSE06's by our DFT code.", "As the Fermi level rises through the gap, the defect's charge goes from 0 to −1. (0/−1) is shallow: no deeper state of its hole was found, and a hydrogen-like model with a calculated band mass of 0.46 free-electron masses binds it by roughly 0.012 eV. No positive state was found to be stable in the gap.", "Counting from the valence-band top, the study from r²SCAN's energies, in the same gap, has (0/−1) shallow, about 0.012 eV from the valence-band top by a hydrogen-like model.", "At a charge of −1, it has 4 Sc at 2.11 to 2.24 Å, where Se had 4 Sc at 2.67 to 2.76 Å, and lies 0.6 Å off the site, and one Sc atom has moved 0.8 Å towards the defect's site.", "In HSE06 some of the charge is in a band at a charge of 0, so that state is left out.", "These further numbers aren't settled. A state at a charge of 0 isn't counted, since some of the charge is in a band. If it is counted, then by HSE06's own states, at 0 and −1, (0/−1) lies 0.04 eV inside the valence band. The energy of so spread a hole depends on the cell. At its one k-point, the perfect crystal's highest filled level lies 0.25 eV below the valence-band top, and the hole gains up to 0.11 eV by exchange with itself.", "The remaining notes are on the crystal's structure and ground state.", "At its size, the gap in r²SCAN is typically 20 to 40% too narrow, by our tests, and can be under half the real one."], "on_the_method": {"known_error": "Only two deep acceptors' levels were checked, which were 0.06 and 0.13 eV deeper than measured."}}, "run_times": {"this_property": ["Our DFT code, r²SCAN single point (10 atoms, 36 k-points): 5 s on 4 vCPUs (AMD EPYC 9R45).", "Our DFT code, HSE06 single point with band energies (10 atoms, 80 k-points, bands at 2 k-points): 2.6 min on 16 vCPUs (Intel Xeon).", "Our DFT code, r²SCAN single point with band energies (10 atoms, 100 k-points, bands at 4 k-points): 13 s on 4 vCPUs (Intel Xeon 6975P-C).", "Our DFT code, r²SCAN DFPT Γ-point phonons, permittivity and Born charges with their ground state (10 atoms, 80 k-points, further k-points of its own for the field's response): 3.5 min on 4 vCPUs (Intel Xeon Gold 6455B).", "pydefect, finite-size charge corrections, 10 runs: 2 to 5 s each on 4 vCPUs, summing to 34 s.", "Its runs, timed or not, include those on the perfect crystal, and the semilocal search for the defect's structures."]}}